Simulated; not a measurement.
{"formula": "Sr2B5O9(OH)·H2O", "space_group": "P1", "property": "point defect", "of": {"defect": "O vacancy", "site": ["O", "1a", 0.4413, 0.8475, 0.9156]}, "method": {"name": "r²SCAN supercell at one k-point, searched from several starting structures in PBEsol, corrected for its size, and set against HSE06's band edges", "program": "VASP 6.6.1, with our DFT code for the band edges and the permittivity, and pydefect 0.10.1 for the correction", "known_error": "Seven anion vacancies' levels were 0.6 eV from measured ones on average; formation energies were 0.5 eV off for Schottky and Frenkel pairs, nearly all in halides, and a like calculation of neutral oxygen vacancies was 0.8 eV off."}, "notes": ["The remaining notes are on the crystal's structure and ground state.", "The gap in r²SCAN is typically 20 to 30% too narrow, by our tests."], "caution": "Some of these results are doubtful; see the notes after them.", "values": {"host_band_gap_eV": 6.95, "stable_charges": [2, 0], "further_charges_may_be_stable": true, "transition_levels": [{"charges": "+2/0", "above_valence_band_eV": 3.84, "below_conduction_band_eV": 3.11}], "formation_energy_with_fermi_level_at_valence_band_top_eV": {"+2": -2.8, "+1": 1.19, "0": 4.89}, "formation_energy_with_fermi_level_in_mid_gap_eV": 4.16, "growth_for_these_energies": {"favours_the_defect": "most", "chemical_potentials_from_elements_at_0_K_eV": {"O": -1.84}, "in_equilibrium_with": ["H₂ gas at 1000 K and 1 bar", "solid Sr₂B₅O₉(OH) from the Materials Project"]}, "opposite_growth": {"chemical_potentials_from_elements_at_0_K_eV": {"O": -1.1}, "in_equilibrium_with": ["O₂ gas at 1000 K and 1 bar"], "adds_to_formation_energy_eV": 0.74}, "capture_of_a_carrier": {"charge_before": 0, "captures": "hole", "zero_phonon_line_eV": 3.7, "relaxation_energy_eV": 2.5, "mean_phonon_energy_meV": 95, "huang_rhys_factor": 26.5, "classical_barrier_to_nonradiative_capture_eV": 0.14, "emission_peak_if_radiative_eV": 1.2, "emission_width_at_300_K_eV": 1.18}}, "structure": {"cell": {"a": 6.495, "b": 6.512, "c": 11.329, "alpha": 88.33, "beta": 86.12, "gamma": 61.37}, "sites": [["Sr", "1a", 0, 0, 0], ["Sr", "1a", 0.0033, 0.813, 0.4759], ["Sr", "1a", 0.4132, 0.9532, 0.6879], ["Sr", "1a", 0.4126, 0.4544, 0.1946], ["H", "1a", 0.925, 0.6468, 0.7259], ["H", "1a", 0.9633, 0.2597, 0.2273], ["H", "1a", 0.8685, 0.2076, 0.7617], ["H", "1a", 0.8976, 0.7481, 0.2353], ["H", "1a", 0.9232, 0.9395, 0.7349], ["H", "1a", 0.9198, 1.0316, 0.233], ["B", "1a", 0.3119, 0.3432, 0.9563], ["B", "1a", 0.353, 0.1617, 0.4163], ["B", "1a", 0.4028, 0.4138, 0.7477], ["B", "1a", 0.4158, 0.9181, 0.2393], ["B", "1a", 0.4949, 0.6029, 0.9089], ["B", "1a", 0.493, 0.4109, 0.5218], ["B", "1a", 0.5301, 0.9153, 0.0144], ["B", "1a", 0.5754, 0.7247, 0.4329], ["B", "1a", 0.8715, 0.5236, 0.9949], ["B", "1a", 0.9055, 0.3313, 0.4746], ["O", "1a", 0.0163, 0.7919, 0.2487], ["O", "1a", 0.0963, 0.3571, 0.0148], ["O", "1a", 0.1381, 0.1691, 0.4789], ["O", "1a", 0.3097, 0.3139, 0.8276], ["O", "1a", 0.3185, 0.5623, 0.9772], ["O", "1a", 0.3363, 0.1367, 0.2852], ["O", "1a", 0.3727, 0.372, 0.4266], ["O", "1a", 0.3987, 0.3584, 0.6333], ["O", "1a", 0.4004, 0.881, 0.1228], ["O", "1a", 0.4413, 0.8475, 0.9156], ["O", "1a", 0.441, 0.6571, 0.5192], ["O", "1a", 0.497, 0.5499, 0.7811], ["O", "1a", 0.5033, 0.7252, 0.3109], ["O", "1a", 0.5109, 0.1457, 0.0079], ["O", "1a", 0.5511, 0.9525, 0.4603], ["O", "1a", 0.7306, 0.4449, 0.9512], ["O", "1a", 0.7499, 0.2541, 0.5118], ["O", "1a", 0.7867, 0.7529, 0.0234], ["O", "1a", 0.8305, 0.5535, 0.4344], ["O", "1a", 0.8507, 0.2111, 0.2076], ["O", "1a", 0.8512, 0.7934, 0.6846], ["O", "1a", 0.9887, 0.0471, 0.7706]], "relaxed_in": "r²SCAN", "starting_structure": "a measured one from the Crystallography Open Database"}, "ground_state": {"method": "r²SCAN", "program": "our DFT code", "energy_above_hull_meV_per_atom": 0, "magnetic_order": "none"}, "notes_on_the_results": {"notes": ["Charges from +2 to 0 were calculated, in a supercell of 126 atoms whose images lie 11.2 Å apart. There, at one mean-value k-point, away from Γ, VASP relaxed nine defect structures with PBEsol, and then, with r²SCAN, the best at each charge that the defect held. A relaxation stops, often at its first step in the second functional, once it is predicted to gain under 4 meV more in the first or 8 meV in the second, and that gain is counted. One that runs out of steps may have up to 50 meV left. The size correction (after Kumagai and Oba) uses a static permittivity of 6.6 to 8.7 by axis. Of two sites it is on the one that is lowest at a charge of +2, by 0.28 eV in PBEsol. Its other charges were started only there, and on another site its levels may differ. Of the 22 sites that O has, only three were calculated.", "Aligned by the mean electrostatic potential, HSE06's valence-band top lies 0.86 eV below r²SCAN's, and its conduction-band bottom 0.36 eV above r²SCAN's, whose gap is 5.73 eV with the supercell's settings. Unless it is said below, a deep level stays put while those edges move, so its depth changes by that edge's shift.", "The level (+2/0) takes more than one electron at once (negative U), and there the charge +1 lies 0.14 eV higher.", "At a charge of +2, its 2 nearest B (at first 1.46 Å away) move about 0.5 Å outwards. At a charge of 0, its 2 nearest B (at first 1.46 Å away) move about 0.2 Å inwards.", "At a charge of 0 the defect can capture a hole from the valence-band top, which frees 3.70 eV. The atoms then move, by 4.3 amu^½ Å in mass-weighted distance, and give 2.50 eV to phonons, so the emission peaks at 1.20 eV. Of that relaxation, 0.43 eV is the correction for the cell's size, mostly for the ions' polarisation beyond it. The motion and its forces are only those within the cell. By the forces that set off that motion, the phonons' mean energy is 95 meV, and so the Huang–Rhys factor is 26. That makes the band 1.15 eV wide at half its height in the cold, and 1.18 eV at 300 K. The two states' parabolas cross 0.14 eV up, which is the classical barrier to capture without light. Any error in HSE06's gap passes into these energies. This capture is at the level (+1/0), 3.70 eV above the valence-band top and 3.25 eV below the conduction-band bottom. That isn't among the levels above, since the state at a charge of +1 misses being stable by 0.14 eV where it comes nearest. In that state, with one unpaired electron and 42% of the atoms' spin on one B, its 2 nearest B (at first 1.46 Å away) move about 0.2 Å outwards. Stiff modes rule the phonons' mean energy, so the Huang–Rhys factor is a lower bound. The hole is taken from its band's edge, though by this method it first traps itself in this crystal, by 1.16 eV, which would lower the zero-phonon line by as much. In our tests in GaN, this method's emission peaks were 0.15 to 0.9 eV too low.", "It didn't settle on every site, so a lower one may have been missed. No run was made at a negative charge, since the search stops where PBEsol shows no level of the defect's own for more electrons, so such a state isn't ruled out.", "H₂ and O₂ are taken as no richer than at 1000 K and 1 bar, and all else is at 0 K. With the Fermi level less than 1.40 eV above the valence-band top its energy is below zero, so it would form until it had pushed the Fermi level back.", "HSE06 often makes so wide a gap too narrow, by a few tenths of an eV or, in the widest, by over 2 eV, so levels may lie further from one edge or both than is given, and one just inside the true gap may be missed. The edges' error also passes into the formation energies of charged states, and of those with a shallow or localised carrier.", "Another form of this crystal is 4 meV per atom lower, so this one may be unstable to a distortion that this supercell can't hold."]}, "run_times": {"this_property": ["Our DFT code, r²SCAN single point (42 atoms, 24 k-points): 6 s on 16 vCPUs (AMD EPYC).", "Our DFT code, HSE06 single point with band energies (42 atoms, 18 k-points, bands at 2 k-points): 2.1 min on 16 vCPUs (AMD EPYC).", "Our DFT code, r²SCAN single point with band energies (42 atoms, 60 k-points, bands at 4 k-points): 10 s on 16 vCPUs (AMD EPYC).", "Our DFT code, r²SCAN DFPT Γ-point phonons, permittivity and Born charges with their ground state (42 atoms, 24 k-points, further k-points of its own for the field's response): 2.0 min on 16 vCPUs (AMD EPYC).", "pydefect, finite-size charge corrections, 9 runs: 2 to 3 s each on 4 vCPUs, summing to 21 s.", "Its runs, timed or not, include those on the perfect crystal, and any on an element, but not those behind its hull of competing phases."]}}